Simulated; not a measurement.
{"formula": "C14H15NO", "space_group": "Pc", "property": "relaxed structure and formation energy", "method": {"name": "r²SCAN+rVV10", "program": "dft", "known_error": "On molecular and organic crystals with hydrogen in our tests, none with a Hubbard U, it put 14 formation energies 0.1 eV per atom below their measured enthalpies, and made volumes 5% too small, on average. Its competing phases and elements may have used any of our builds. Put on one zero, their energies agreed within 0.13 meV per atom in nine of ten, but about one magnetic run in fifty ended in another state."}, "notes": ["The hull is built from a list of measured and predicted phases of these elements, in the same method. Most of those were relaxed by a learned potential and then loosely by DFT, which in a few left the potential's cell as it was.", "The formation energy leaves out zero-point energy, which matters with so much hydrogen, and in our tests those of compounds rich in N–H bonds lay 0.06 to 0.19 eV per atom below their measured enthalpies.", "The cohesive energy is relative to free atoms, and not to free molecules.", "An organic compound can lie far above the hull and still keep, since its bonds change only over high barriers.", "The groups are judged by their atoms' distances, and leave out bonds to metals.", "A label such as C1 counts that element's sites, in the structure's order.", "The formation energy is relative to graphite, H₂ molecules, O₂ molecules and N₂ molecules.", "Our list of phases has no other structure of this formula, so none was compared.", "In a crystal of molecules, the gap in r²SCAN+rVV10 was typically 35 to 45% narrower than by G₀W₀ in our tests."], "structure": {"cell": {"a": 13.452, "b": 5.182, "c": 7.972, "beta": 106.24}, "sites": [["C", "2a", 0, 0.0313, 0], ["C", "2a", 0.0052, 0.4149, 0.173], ["C", "2a", 0.0546, 0.1985, 0.1303], ["C", "2a", 0.339, 0.2698, 0.69], ["C", "2a", 0.3883, 0.4472, 0.8178], ["C", "2a", 0.3958, 0.0651, 0.6505], ["C", "2a", 0.4925, 0.4193, 0.9053], ["C", "2a", 0.4999, 0.0393, 0.739], ["C", "2a", 0.5501, 0.2141, 0.868], ["C", "2a", 0.6633, 0.184, 0.959], ["C", "2a", 0.7326, 0.337, 0.8699], ["C", "2a", 0.8456, 0.2934, 0.9568], ["C", "2a", 0.8967, 0.0789, 0.9151], ["C", "2a", 0.9017, 0.4596, 0.0863], ["H", "2a", 0.0375, 0.1375, 0.4662], ["H", "2a", 0.0471, 0.4526, 0.7737], ["H", "2a", 0.1794, -0.0127, 0.1796], ["H", "2a", 0.2024, 0.4617, 0.6287], ["H", "2a", 0.212, 0.2477, 0.4778], ["H", "2a", 0.3451, 0.3908, 0.3473], ["H", "2a", 0.3587, 0.0758, 0.0519], ["H", "2a", 0.5288, 0.4404, 0.5051], ["H", "2a", 0.5423, 0.1237, 0.2087], ["H", "2a", 0.6805, 0.2476, 0.0951], ["H", "2a", 0.6849, -0.0202, 0.9617], ["H", "2a", 0.7131, 0.2793, 0.7323], ["H", "2a", 0.7139, 0.4575, 0.3725], ["H", "2a", 0.856, 0.0543, 0.3136], ["H", "2a", 0.8646, 0.3702, 0.62], ["O", "2a", 0.1562, 0.1566, 0.2176], ["N", "2a", 0.2314, 0.2872, 0.6083]], "relaxed_in": "r²SCAN+rVV10", "before_relaxation": {"source": "a measured one from the Crystallography Open Database", "space_group": "Pc", "cell": {"a": 13.682, "b": 5.262, "c": 8.192, "beta": 107.28}, "sites": [["C", "2a", 0, 0.0382, 0], ["C", "2a", 0.0049, 0.4128, 0.1731], ["C", "2a", 0.0543, 0.2022, 0.1292], ["C", "2a", 0.3415, 0.2658, 0.6905], ["C", "2a", 0.39, 0.4398, 0.8183], ["C", "2a", 0.3985, 0.0674, 0.6511], ["C", "2a", 0.4943, 0.4136, 0.9055], ["C", "2a", 0.5021, 0.0441, 0.7385], ["C", "2a", 0.5519, 0.215, 0.8672], ["C", "2a", 0.6651, 0.1866, 0.9592], ["C", "2a", 0.7334, 0.334, 0.8716], ["C", "2a", 0.8459, 0.291, 0.9583], ["C", "2a", 0.8974, 0.0825, 0.9166], ["C", "2a", 0.9017, 0.4556, 0.0878], ["H", "2a", 0.0343, 0.11, 0.4741], ["H", "2a", 0.0446, 0.465, 0.7621], ["H", "2a", 0.1773, 0.032, 0.1911], ["H", "2a", 0.2093, 0.44, 0.6411], ["H", "2a", 0.2183, 0.257, 0.4941], ["H", "2a", 0.35, 0.415, 0.3431], ["H", "2a", 0.3663, 0.053, 0.0591], ["H", "2a", 0.5241, 0.461, 0.4931], ["H", "2a", 0.5413, 0.101, 0.2111], ["H", "2a", 0.6828, 0.252, 0.0791], ["H", "2a", 0.6845, 0.009, 0.9711], ["H", "2a", 0.7144, 0.287, 0.7491], ["H", "2a", 0.7174, 0.481, 0.3821], ["H", "2a", 0.8563, 0.033, 0.3221], ["H", "2a", 0.868, 0.396, 0.6141], ["O", "2a", 0.1567, 0.1649, 0.2164], ["N", "2a", 0.2338, 0.2801, 0.6087]]}}, "values": {"formation_energy_eV_per_atom": -0.126, "energy_above_hull_meV_per_atom": 130, "cohesive_energy_eV_per_atom": 4.98, "band_gap_eV": 3.59, "gap_is_direct": true, "least_direct_gap_eV": 3.59, "density_g_per_cm3": 1.33, "volume_Å3_per_atom": 8.61, "magnetic_order": "none", "covalent_groups_of_non_metals_per_formula_unit": {"C14H15NO": 1}, "dimensions_of_bonding": 0, "is_polar": true, "nearest_neighbours_Å": {"H–O": 1.01, "H–N": 1.02, "C–H": 1.08, "C–O": 1.37, "C–C": 1.39}, "neighbours": {"C1, C2, C5, C6, C7, C8, C13 and C14": "1 H at 1.08 to 1.09 Å and 2 C at 1.39 to 1.40 Å (C–C–C 120 to 122°)", "C3": "1 O at 1.37 Å and 2 C at 1.39 Å", "C4": "2 C at 1.39 Å and 1 N at 1.41 Å", "C9 and C12": "3 C at 1.39 to 1.50 Å", "C10 and C11": "2 H at 1.10 Å (107° apart) and 2 C at 1.50 to 1.54 Å (C–C–C 112 to 113°)", "H1, H2, H6, H7, H8, H9, H10, H11, H12, H13, H14 and H15": "1 C at 1.08 to 1.10 Å", "H3": "1 O at 1.01 Å, facing 1 N at 1.75 Å (O–H···N 173°)", "H4 and H5": "1 N at 1.02 Å, facing 1 O at 2.05 to 2.25 Å (N–H···O 171 to 173°)", "O": "1 H at 1.01 Å and 1 C at 1.37 Å", "N": "2 H at 1.02 Å (110° apart) and 1 C at 1.41 Å"}, "lowest_mixture_of_other_formulas": [{"formula": "CH4", "space_group": "I-43m", "share_of_atoms": 0.403, "formation_energy_eV_per_atom": -0.258, "structure_is_from": "the Materials Project"}, {"formula": "C", "share_of_atoms": 0.371}, {"formula": "NH3·H2O", "space_group": "Pbca", "share_of_atoms": 0.226, "formation_energy_eV_per_atom": -0.675}], "energy_above_that_mixture_meV_per_atom": 130}, "measured": ["Measured at 100 K: a = 13.682 Å, b = 5.262 Å, c = 8.192 Å and β = 107.28° (Journal of the American Chemical Society, 2003; COD 4114388). The relaxed volume is 5.3% smaller. In the measured cell, the relaxed fractional coordinates put every atom but H within 0.05 Å of its measured place, and every H within 0.27 Å. A measured place of H is often rough, above all where it was found with X-rays, which hardly see H and put it too near the atom that it is bonded to."], "notes_on_the_results": {"notes": ["DFT reaches this structure both by itself and after a learned potential has taken the relaxation's first steps. No distortion of lower symmetry was looked for, except any that an order of spins or orbitals brings, so the crystal may be unstable against one.", "Its volume ends 5% smaller than in the measured structure from which it began. The calculation leaves out thermal and zero-point expansion.", "The strongest bonds, judged by their lengths, form separate C₁₄H₁₅ON groups, and the shortest contact between those is H–N at 1.75 Å. Between atoms other than H it is O–N at 2.75 Å.", "No moments survive from a start with parallel spins.", "The band gap is direct, at Γ. The conduction bands are as low at the zone-boundary point k = (0.5, 0, 0), to within 0.01 eV. Here k is in the reciprocal axes of the conventional cell."]}, "run_times": {"relaxation_and_ground_state": ["The learned potential PET-MAD, first guess at the structure, which DFT may not use (62 atoms): 50 s on 4 vCPUs (AMD EPYC).", "r²SCAN+rVV10 single point, 2 runs (62 atoms, 18 k-points, spin-polarised): 17 to 24 s each on 16 vCPUs (Intel Xeon).", "r²SCAN+rVV10 relaxation, 3 runs (62 atoms): from 25 s (80 k-points, 2 steps) to 73 s (18 k-points, 13 steps) on 16 vCPUs (Intel Xeon), summing to 2.1 min.", "r²SCAN+rVV10 single point with band energies, 2 runs (62 atoms, 18 k-points): 15 s (bands at 11 k-points) and 36 s (bands at 55 k-points) on 16 vCPUs (Intel Xeon).", "Together these used 61 vCPU-minutes."]}}